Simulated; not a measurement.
{"formula": "InV(BF4)F2", "space_group": "P1", "property": "orbital make-up of the electronic states", "method": {"name": "r²SCAN+U+rVV10 (U = 1 eV on V), with Löwdin's projections of the states", "program": "our DFT code", "known_error": "In our tests on eleven compounds of Cr to Ni, VASP's U, which acts on other orbitals than our DFT code's, gave the d states 1 to 9 points more of the valence edge, in one made the lowest empty state another band's, and moved the d states' centre up by up to 0.4 eV and the anion's p down by up to 0.6 in the five where those were compared, while another choice of orbitals often changes a share by 10 to 60% of itself."}, "notes": ["Our DFT code projects the states on free atoms' orbitals, made orthogonal by Löwdin's method, and our own script averages over energy, so counts and shares are approximate.", "A shell's centre is the mean energy of the middle 80% of its filled states, over all its element's atoms, and its marks are the means around their 10% and 90% points. Its count includes its share of the bonds, so a formally empty shell has one too.", "Energies are from the valence-band top, and states are counted down to −12 eV, or −17 for In 5s. A shell may have gaps between its marks, so its centre is a mean and needn't be a level. Weight in a distant band can pull a mark far out, and the centre too.", "The U lowers the filled states of the shell that it acts on and raises the empty ones, so these figures depend on its size.", "The shares of the highest filled and the lowest empty state are means over any states that are degenerate with them. Those within 0.3 eV can differ, since a flatter band nearby can outweigh that state.", "The rest of the states lies in shells that aren't named, such as most elements' outer s, or in no orbital, as between the atoms. Most metals' empty p shells aren't projected on, so their neighbours' counts and shares take in part of that weight.", "These states are calculated without spin–orbit coupling, which would split In 5p.", "The remaining notes are on the crystal's structure and ground state.", "In our tests on five chlorides and bromides, the gap in r²SCAN with a U was up to 1.5 eV too narrow. We have tested no fluoride, whose gap may be several eV too narrow.", "r²SCAN+U+rVV10 can choose the wrong magnetic order, or give one to a crystal that really has none."], "caution": "Some of these results are doubtful; see the notes after them.", "values": {"filled_shells": {"In 5s": {"electrons_per_atom": 1.8, "centre_eV": -2.28, "lower_mark_eV": -6.6, "upper_mark_eV": -1.4}, "In 5p": {"electrons_per_atom": 0.5, "centre_eV": -4.09, "lower_mark_eV": -7.9, "upper_mark_eV": -1.3}, "V 3d": {"electrons_per_atom": 3.4, "centre_eV": -0.78, "lower_mark_eV": -6.0, "upper_mark_eV": 0.0}, "B 2p": {"electrons_per_atom": 0.8, "centre_eV": -10.08, "lower_mark_eV": -10.3, "upper_mark_eV": -8.9}, "F 2p": {"electrons_per_atom": 5.6, "centre_eV": -6.86, "lower_mark_eV": -10.4, "upper_mark_eV": -4.6}}, "shares_within_0.3_eV_of_the_valence_band_top_percent": {"V 3d": 89, "F 2p": 9, "In 5s": 1, "In 5p": 1, "the rest": 1}, "shares_within_0.3_eV_of_the_conduction_band_bottom_percent": {"In 5p": 79, "F 2p": 5, "V 3d": 5, "B 2p": 1, "In 5s": 1, "the rest": 10}, "shares_of_the_highest_filled_state_percent": {"V 3d": 87, "F 2p": 11, "In 5s": 1, "the rest": 1}, "shares_of_the_lowest_empty_state_percent": {"In 5p": 79, "F 2p": 4, "V 3d": 3, "B 2p": 1, "the rest": 12}, "other_spins_edge_below_the_valence_band_top_eV": 1.23, "other_spins_edge_above_the_conduction_band_bottom_eV": 0.06, "top_and_bottom_have_opposite_spins": false}, "structure": {"cell": {"a": 4.737, "b": 5.446, "c": 5.947, "alpha": 87.36, "beta": 85.99, "gamma": 66.5}, "sites": [["In", "1a", 0, 0, 0], ["V", "1a", 0.2777, 0.299, 0.4148], ["B", "1a", 0.6987, 0.6729, 0.5196], ["F", "1a", 0.0254, 0.0971, 0.358], ["F", "1a", 0.4634, 0.5836, 0.5056], ["F", "1a", 0.4974, 0.2093, 0.1134], ["F", "1a", 0.58, 0.9405, 0.5802], ["F", "1a", 0.8707, 0.6397, 0.3092], ["F", "1a", 0.9098, 0.5139, 0.6762]], "relaxed_in": "r²SCAN+U+rVV10 (U = 1 eV on V)", "starting_structure": "a calculated one from the Alexandria database"}, "ground_state": {"method": "r²SCAN+U+rVV10", "program": "our DFT code", "energy_above_hull_meV_per_atom": 146, "magnetic_order": "ferromagnetic", "kind_of_order_is_decided_in_this_method": false}, "notes_on_the_results": {"notes": ["What a shell has below the lowest energy that is counted, as in the 2s bands of N, O and F, is left out, so its count can be short. That limit may run through a band here, so the marks and centres of B 2p and F 2p may depend on it.", "The remaining notes are on the crystal's structure and ground state.", "The magnetic order is undecided, since the lowest states are too close to rank with confidence."]}, "run_times": {"this_property": ["Our DFT code, r²SCAN+U+rVV10 single point with density of states (9 atoms, 150 k-points, 1,430-point k-mesh for the density of states, spin-polarised): 92 s on 16 vCPUs (AMD EPYC)."]}}